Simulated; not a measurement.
{"formula": "BiTeI", "space_group": "P3m1", "property": "lattice thermal conductivity", "of": {"temperature_K": 600}, "method": {"name": "the phonons' Boltzmann equation with three-phonon, four-phonon and isotope scattering, and wave-like tunnelling between branches, on forces from r²SCAN+rVV10", "program": "The DFT code, phono3py 4.13 and FourPhonon 1.3, with our own scripts for the force constants", "known_error": "In our test of r²SCAN+rVV10 near 300 K on 14 crystals of layers or chains, and none of molecules, it was typically a factor of 1.4 from the measured value, and mostly too high."}, "notes": ["The crystal is taken as perfectly ordered, and any mixing of its elements on one kind of site, as in a solid solution, would usually lower the conductivity, and greatly if their masses differ widely.", "The conductivity is a mean over directions, for the perfect lattice as it is at 0 K, whether or not that survives to this temperature.", "The force constants were fitted to the forces in 128 randomly displaced supercells, with Born charges found by perturbation theory with r²SCAN.", "Across weak bonds the value is the least sure: in three layered crystals, other random supercells moved it by 11 to 24%, and the ratio of the best direction to the worst by up to 37%.", "The strongest bonds set the cubic forces' share, which says little of a loosely held atom.", "The carriers' medians are weighted by the heat that each mode carries, and that of the free path needn't be the product of the other two. These medians follow whichever modes still carry the heat, so more scattering can raise them.", "The carriers' speed along a direction is only its part that way, and the figures that name no direction are of the mean.", "Branches are counted from the lowest at each wavevector.", "The phonons' mesh has 5,733 wavevectors, and a listed mode's share of the heat is that of all its equivalent wavevectors together. The modes nearest Γ also stand for the longer waves that the mesh misses, so their shares, and those of the lowest frequencies, depend on the mesh. The four-phonon rates are sampled at random, so the lifetime and share of a mode that is scattered mostly that way can be far off.", "Tunnelling between branches is in the conductivity, and is left out of the shares of the heat and of the medians.", "Wavevectors q are in the reciprocal axes of the conventional cell.", "The vibrations are calculated without spin–orbit coupling, which can shift them with such heavy atoms.", "The remaining notes are on the crystal's structure and ground state.", "The ground state's two gaps alone don't show whether spin–orbit coupling has inverted the bands.", "Without spin–orbit coupling, the gap in r²SCAN+rVV10 of a compound of Pb, Bi or Po can be far wider than the real one, as it is in PbTe and Bi₂Te₃.", "With spin–orbit coupling a gap in r²SCAN+rVV10 is usually too narrow, unless the bands are inverted, so it needn't be nearer the real one than the gap without."], "caution": "Some of these results are doubtful; see the notes after them.", "values": {"conductivity_W_per_m_K": 1.1, "conductivity_by_axis_W_per_m_K": {"a": 1.4, "b": 1.4, "c": 0.36}, "isotopically_pure_conductivity_W_per_m_K": 1.1, "conductivity_in_100_nm_grains_W_per_m_K": 0.87, "conductivity_by_axis_within_one_100_nm_grain_W_per_m_K": {"a": 1.2, "b": 1.2, "c": 0.26}, "frequency_below_which_heat_is_carried_in_100_nm_grains_cm-1": {"50%": 34, "90%": 75}, "percent_of_heat_by_the_lowest_three_branches_in_100_nm_grains": 88, "lattice_thermal_diffusivity_mm2_per_s": 1.0, "isochoric_heat_capacity_MJ_per_m3_K": 1.07, "heat_carriers": {"median_free_path_nm": 10, "median_speed_km_per_s": 1.2, "median_lifetime_ps": 7.6, "percent_of_heat_capacity_that_carries_half_the_heat": 3.7}, "heat_carriers_along_the_best_direction": {"median_speed_km_per_s": 1.0, "median_lifetime_ps": 7.2, "percent_of_heat_capacity_that_carries_half_the_heat": 2.6}, "heat_carriers_along_the_worst_direction": {"median_speed_km_per_s": 0.81, "median_lifetime_ps": 19, "percent_of_heat_capacity_that_carries_half_the_heat": 0.37}, "frequency_below_which_heat_is_carried_cm-1": {"50%": 30, "90%": 58}, "percent_of_heat_by_frequency_cm-1": {"0 to 20": 30, "20 to 40": 39, "40 to 60": 22, "60 to 80": 2, "80 to 100": 0, "100 to 120": 3, "over 120": 5}, "percent_of_heat_by_branch": {"1": 21, "2": 34, "3": 35, "4": 1, "5": 1, "6": 0, "7 to 9": 7}, "modes_that_carry_the_most_heat": [{"branch": 3, "at": "q = (1/21, 0, 0)", "equivalent_wavevectors": 6, "frequency_cm-1": 12, "speed_km_per_s": 2.7, "lifetime_ps": 66, "percent_of_heat": 3.4}, {"branch": 3, "at": "q = (1/21, 0, 1/13)", "equivalent_wavevectors": 6, "frequency_cm-1": 12, "speed_km_per_s": 2.2, "lifetime_ps": 68, "percent_of_heat": 2.0}, {"branch": 2, "at": "q = (1/21, 0, 0)", "equivalent_wavevectors": 6, "frequency_cm-1": 7, "speed_km_per_s": 1.6, "lifetime_ps": 95, "percent_of_heat": 1.8}, {"branch": 1, "at": "q = (0, 1/21, 1/13)", "equivalent_wavevectors": 6, "frequency_cm-1": 6, "speed_km_per_s": 1.3, "lifetime_ps": 130, "percent_of_heat": 1.2}, {"branch": 3, "at": "q = (0, 0, 1/13)", "equivalent_wavevectors": 2, "frequency_cm-1": 7, "speed_km_per_s": 2.0, "lifetime_ps": 130, "percent_of_heat": 1.2}, {"branch": 3, "at": "q = (1/21, 1/21, 1/13)", "equivalent_wavevectors": 12, "frequency_cm-1": 20, "speed_km_per_s": 2.4, "lifetime_ps": 20, "percent_of_heat": 1.1}, {"branch": 2, "at": "q = (0, 1/21, 1/13)", "equivalent_wavevectors": 6, "frequency_cm-1": 7, "speed_km_per_s": 1.3, "lifetime_ps": 100, "percent_of_heat": 1.1}, {"branch": 3, "at": "q = (1/21, 1/21, 0)", "equivalent_wavevectors": 6, "frequency_cm-1": 20, "speed_km_per_s": 2.5, "lifetime_ps": 30, "percent_of_heat": 1.0}], "heat_capacity_weighted_anharmonic_linewidth_percent_of_frequency": 3.9, "that_linewidth_without_four_phonon_scattering_percent": 2.4, "cubic_forces_at_classical_thermal_displacements_percent_of_harmonic": 29, "four_phonon_percent_of_heat_carrying_phonons_scattering": 18, "tunnelling_percent_of_conductivity": 4}, "structure": {"cell": {"a": 4.357, "c": 7.012}, "sites": [["Bi", "1a", 0, 0, 0], ["Te", "1b", "1/3", "2/3", 0.2426], ["I", "1c", "2/3", "1/3", 0.7005]], "relaxed_in": "r²SCAN+rVV10", "starting_structure": "a calculated one from the Materials Project"}, "ground_state": {"method": "r²SCAN+rVV10", "program": "dft", "energy_above_hull_meV_per_atom": 0, "magnetic_order": "none"}, "notes_on_the_results": {"notes": ["The conductivity would be 26% higher without four-phonon scattering, and 5% lower in the relaxation-time approximation.", "Our own correction for the longest sound waves, which phono3py's mesh samples poorly, gives 6% of the conductivity.", "The grains' walls are taken to scatter every phonon. The conductivity in grains includes 0.04 W/(m K) of tunnelling, which was calculated again with the walls' scattering added to the modes' widths. The values by axis within one grain include tunnelling.", "Tunnelling isn't calculated again for the mean values without four-phonon scattering and with one isotope of each element, but is held at 0.04 W/(m K).", "By the fitted force constants, the lowest optical mode at Γ is 61 cm⁻¹, moving the atoms mostly perpendicular to c, with 66% of its kinetic energy on I and 34% on Bi; and the lowest mode of the waves that double the cell, at A, is 16 cm⁻¹, moving the atoms mostly perpendicular to c, with 55% of its kinetic energy on Bi, 26% on Te and 19% on I. Under 40 cm⁻¹ the fit can be off by tens of cm⁻¹, and can hide a weak instability. A mode can be low because its atoms are heavy, so these shares needn't show which atom is held most loosely.", "A separate calculation of its harmonic spectrum, by frozen waves, found no imaginary mode at its own wavevectors."]}, "run_times": {"this_property": ["Drawing of randomly displaced supercells: 1 s on 4 vCPUs (AMD EPYC).", "r²SCAN+rVV10 single point, 66 runs: from 7 s (30 atoms, 2×2×2 k-mesh) to 26 s (30 atoms, 18 k-points) on 16 vCPUs (AMD EPYC), summing to 15 min.", "r²SCAN+rVV10 single point, 66 runs: from 13 s (18 atoms, 2×2×2 k-mesh) to 37 s (24 atoms, 2×2×2 k-mesh) on 4 vCPUs (AMD EPYC), summing to 24 min.", "r²SCAN DFPT permittivity and Born charges with their ground state (3 atoms, 144 k-points, 486-point k-mesh for the density and further k-points of its own for the field's response): 49 s on 4 vCPUs (AMD EPYC).", "phono3py and FourPhonon, phonon Boltzmann transport with three-phonon scattering and randomly sampled four-phonon processes, after a fit of force constants to given forces (3 atoms, 5,733 three-phonon q-points): 7.4 min on 16 vCPUs (AMD EPYC).", "Together these used 7.6 vCPU-hours."]}}